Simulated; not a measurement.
{"formula": "Sm3ReO7", "space_group": "Amm2", "property": "effective masses", "method": {"name": "r²SCAN without spin–orbit coupling or phonons, as the bare bands' conductivity masses, averaged over each edge's carriers at 300 K", "program": "Our DFT code and BoltzTraP2 26.3.1", "known_error": "We have no test on magnets or on bands as narrow as its electrons' and holes', whose masses depend strongly on the functional, and whose real carriers often hop as small polarons."}, "notes": ["A carrier's mass is the harmonic mean over directions.", "The distance to the next band is the least at one k-point, among the states within 0.1 eV of the edge.", "Spin–orbit coupling on its heavy atoms can change the masses markedly.", "Real 4f levels, which are left out, can lie within the gap, and then take the place of a band edge.", "The moments are held in their order, which a real crystal may have lost at 300 K. Another order, even of nearly the same energy, can halve or double a heavy mass.", "Values are capped at 50 mₑ. A heavier mass is only rough, and the interpolation's noise can make it far too light.", "Coordinates of k are in the reciprocal axes of the conventional cell.", "The remaining notes are on the crystal's structure and ground state.", "Sm is calculated as trivalent, with its 4f electrons held in the core, so their moment and levels are left out. Its PAW file is pslibrary's, regenerated with an added f projector that was set by agreement with VASP.", "Sm's empty 4f level may really lie below the conduction band, and narrow the gap.", "r²SCAN can choose the wrong magnetic order, or give one to a crystal that really has none."], "caution": "Some of these results are doubtful; see the notes after them.", "values": {"electron_mass_mₑ": 5.9, "electron_masses_by_direction_mₑ": {"along c": 2.1, "along b": "over 50", "along a": "over 50"}, "electron_density_of_states_mass_mₑ": 7.9, "effective_density_of_conduction_states_at_300_K_per_cm3": 5.6e+20, "conduction_bottom_at": "zone-boundary point k = (0, 1, 0)", "distance_to_the_next_conduction_band_of_its_spin_eV": 0.63, "hole_mass_mₑ": 3.1, "hole_masses_by_direction_mₑ": {"along a": 1.8, "along b": 3.4, "along c": 8.8}, "hole_density_of_states_mass_mₑ": 3.0, "effective_density_of_valence_states_at_300_K_per_cm3": 1.3e+20, "valence_top_at": "zone-boundary point k = (0.5, 0, 0)", "distance_to_the_next_valence_band_of_its_spin_eV": 0.08}, "structure": {"cell": {"a": 7.507, "b": 10.676, "c": 7.527}, "sites": [["Sm", "4c", 0.2469, 0, 0], ["Sm", "4d", 0, 0.2209, 0.3373], ["Sm", "4e", 0.5, 0.2257, 0.7416], ["Re", "4c", 0.2523, 0, 0.541], ["O", "2a", 0, 0, 0.4603], ["O", "2b", 0.5, 0, 0.6361], ["O", "4d", 0, 0.1341, 0.0625], ["O", "4e", 0.5, 0.1314, 0.0186], ["O", "8f", 0.2126, 0.1245, 0.7367], ["O", "8f", 0.2918, 0.1324, 0.377]], "relaxed_in": "r²SCAN", "starting_structure": "a calculated one from the Materials Project"}, "ground_state": {"method": "r²SCAN", "program": "our DFT code", "energy_above_hull_meV_per_atom": 29, "magnetic_order_without_4f_moments": "antiferromagnetic"}, "notes_on_the_results": {"notes": ["Electrons, whose edge lies at the zone-boundary point k = (0, 1, 0): 2.10 mₑ along c, 50 along b and 61 along a, with a harmonic mean of 5.87. Their density-of-states mass, with all bands and valleys, is 7.93 mₑ. At the edge's own wavevector, the next band of its spin lies 0.63 eV higher. Among the states within 0.1 eV of the edge, that vertical distance is no smaller.", "The gap of these bands, 0.53 eV, is well under HSE06's, 1.74, but HSE06 can overstate the gaps of such compounds, so either may be the nearer.", "The real crystal may be a metal, without these band edges.", "The remaining notes are on the crystal's structure and ground state.", "The crystal's relaxation began in space group Cmcm with 22 atoms in the primitive cell, and didn't keep that symmetry.", "Without a U, the gap in r²SCAN of a compound with moments on an open d shell can be several times too narrow.", "The ground state leaves out spin–orbit coupling, which is strong on Re, and can change or remove the moments, and with them the order and any gap."]}, "run_times": {"this_property": ["Our DFT code, r²SCAN single point with band energies, 5 runs (22 atoms, 128 k-points, spin-polarised): from 51 s (bands at 60 k-points) to 1.9 min (bands at 320 k-points) on 16 vCPUs (AMD EPYC), summing to 6.9 min.", "BoltzTraP2, band interpolation and Boltzmann transport (22 atoms, 6 bands, 464 irreducible k-points): 6 s on 4 vCPUs (AMD EPYC).", "Together these used 1.9 vCPU-hours."]}}